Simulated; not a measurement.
{"formula": "Rb2CuAuI6", "space_group": "C2/m", "property": "relaxed structure and formation energy", "method": {"name": "r²SCAN+rVV10", "program": "our DFT code"}, "notes": ["The values with spin–orbit coupling rest on a further run, with no atom moved. All the others leave it out. In our tests on six compounds, our DFT code and VASP differed by 0.01 eV per atom on average in the coupling's effect on the formation energy.", "The hull is built from a list of measured and predicted phases of these elements, in the same method. Most of those were relaxed by a learned potential and then loosely by DFT, which in a few left the potential's cell as it was.", "In our tests the cohesive energies of 22 transition metals missed by 0.4 eV per atom on average, and a compound carries its elements' errors in proportion.", "A label such as I1 counts that element's sites, in the structure's order.", "The formation energy is relative to bcc Rb, fcc Cu, fcc Au and solid I₂.", "Our list of phases has no other structure of this formula, so none was compared.", "r²SCAN binds monovalent Cu in halides too weakly against divalent Cu and the metal, by 0.3 to 0.5 eV for each Cu atom in our tests against measurement. So it makes the real CuCl, CuBr and CuI unstable, and halides with less Cu too stable.", "r²SCAN+rVV10 puts Cu's and Ag's filled d levels too high, so such a compound's gap is typically 1 to 2 eV too narrow, and can close."], "caution": "Some of these results are doubtful; see the notes after them.", "values": {"formation_energy_eV_per_atom": -0.765, "energy_above_hull_meV_per_atom": 12, "cohesive_energy_eV_per_atom": 2.6, "band_gap_eV": 0.6, "gap_is_direct": false, "least_direct_gap_eV": 0.64, "density_g_per_cm3": 5.18, "volume_Å3_per_atom": 38.27, "magnetic_order": "none", "formation_energy_with_spin_orbit_eV_per_atom": -0.753, "band_gap_with_spin_orbit_eV": 0.57, "least_direct_gap_with_spin_orbit_eV": 0.63, "dimensions_of_bonding": 3, "is_polar": false, "nearest_neighbours_Å": {"Cu–I": 2.47, "Au–I": 2.68, "Rb–I": 3.65}, "neighbours": {"Rb": "9 I at 3.65 to 4.06 Å [1 more I at 4.69 Å]", "Cu": "6 I (2 at 2.47 and 4 at 3.12 Å, the nearest two 180° apart) [CuI₆ octahedron, uneven bonds, angles 83 to 97°]", "Au": "6 I (4 at 2.68 and 2 at 3.48 Å) [AuI₄ square]", "I1": "1 Cu at 2.47 Å, 1 Au at 3.48 Å and 3 Rb (1 at 3.65 and 2 at 4.06 Å)", "I2": "1 Au at 2.68 Å, 1 Cu at 3.12 Å (Au–I–Cu 164°) and 3 Rb (1 at 3.79, 1 at 3.80 and 1 at 4.02 Å)"}, "lowest_mixture_of_other_formulas": [{"formula": "RbAuI3", "space_group": "P2_1/c", "share_of_atoms": 0.5, "formation_energy_eV_per_atom": -0.756, "structure_is_by_analogy": true}, {"formula": "Cu3I4", "space_group": "P-43m", "share_of_atoms": 0.233, "formation_energy_eV_per_atom": -0.217, "structure_is_from": "OQMD"}, {"formula": "RbI", "space_group": "Fm-3m", "share_of_atoms": 0.133, "formation_energy_eV_per_atom": -1.71, "structure_is_from": "the Materials Project"}, {"formula": "RbI3", "space_group": "Pnma", "share_of_atoms": 0.133, "formation_energy_eV_per_atom": -0.905, "structure_is_from": "the Materials Project"}], "energy_above_that_mixture_meV_per_atom": 12}, "structure": {"cell": {"a": 13.433, "b": 7.91, "c": 8.331, "beta": 120.15}, "sites": [["Rb", "4i", 0.2311, 0, 0.7292], ["Cu", "2a", 0, 0, 0], ["Au", "2d", 0, 0.5, 0.5], ["I", "4i", 0.2121, 0, 0.1513], ["I", "8j", 0.0347, 0.2619, 0.3037]], "relaxed_in": "r²SCAN+rVV10", "before_relaxation": {"source": "a calculated one, made by putting other elements into a structure from the Materials Project or the Crystallography Open Database and relaxing it with the learned potential PET-OMat", "space_group": "C2/m", "cell": {"a": 13.701, "b": 8.054, "c": 8.846, "beta": 118.05}, "sites": [["Rb", "4i", 0.2229, 0, 0.7247], ["Cu", "2a", 0, 0, 0], ["Au", "2d", 0, 0.5, 0.5], ["I", "4i", 0.2024, 0, 0.1345], ["I", "8j", 0.0434, 0.2659, 0.3224]]}}, "notes_on_the_results": {"notes": ["DFT reaches this structure both by itself and after a learned potential has taken the relaxation's first steps. No distortion of lower symmetry was looked for, except any that an order of spins or orbitals brings, so the crystal may be unstable against one.", "With a gap as narrow as this crystal's, r²SCAN+rVV10 can put the wrong valley lowest, as it does in Ge.", "Through its 6 I, Cu shares corners with 6 Au. Through its 6 I, Au shares corners with 6 Cu. That count leaves out Rb.", "The RbAuI₃ in the mixture lies 3 meV per atom below a measured form, which is in space group C2/m (COD 2206809).", "No moments survive from a start with parallel spins.", "The band gap is indirect, from a point near k = (0, 0.36, 0) to a point near k = (0.05, 0.52, 0.01). At their nearest, the two edges' k-points lie 0.13 Å⁻¹ apart. The least direct gap lies at a point near k = (0, 0.47, 0). Here k is in the reciprocal axes of the conventional cell.", "Spin–orbit coupling changes the gap by at most a third, and on average narrows the direct gaps by under a third of the least one, so the bands are taken not to be inverted by it."], "on_the_method": {"known_error": "On compounds with a large volume per atom in our tests, it missed measured formation enthalpies by 0.06 eV per atom and volumes by 1.7% on average. Its competing phases and elements may have used any of our builds. Put on one zero, their energies agreed within 0.13 meV per atom in nine of ten, but about one magnetic run in fifty ended in another state."}}, "run_times": {"relaxation_and_ground_state": ["The learned potential PET-MAD, first guess at the structure, which DFT may not use (10 atoms): 9 s on 4 vCPUs (AMD EPYC).", "Our DFT code, r²SCAN+rVV10 single point, 3 runs (10 atoms): from 21 s (36 k-points) to 36 s (24 k-points, spin-polarised) on 4 vCPUs (Intel Xeon), summing to 88 s.", "Our DFT code, r²SCAN+rVV10 single point, 2 runs (10 atoms, 128 k-points): 17 to 19 s each on 16 vCPUs (Intel Xeon).", "Our DFT code, r²SCAN+rVV10 relaxation, 4 runs (10 atoms): from 9 s (3×3×3 k-mesh, 2 steps) to 20 s (48 k-points, 8 steps) on 16 vCPUs (Intel Xeon), summing to 59 s.", "Our DFT code, r²SCAN+rVV10 single point with band energies, 3 runs (10 atoms, 60 k-points): from 12 s (bands at 38 k-points) to 28 s (bands at 118 k-points) on 16 vCPUs, summing to 66 s.", "Our DFT code, r²SCAN+rVV10 single point with band energies (10 atoms, 60 k-points, bands at 8 k-points): 33 s on 4 vCPUs (Intel Xeon).", "Our DFT code, r²SCAN+rVV10+SOC single point with band energies, 2 runs (10 atoms, 36 k-points): 21 s (with a search for the band edges over many further k-points) and 28 s (bands at 12 k-points) on 16 vCPUs.", "Together these used 65 vCPU-minutes."]}}